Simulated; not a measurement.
{"formula": "PdGeTeS2", "space_group": "C2/m", "property": "electric field gradients and quadrupole couplings", "method": {"name": "r²SCAN+rVV10", "program": "dft", "known_error": "In our tests on 74 crystals, 83 quadrupole couplings of various elements lay typically 10% from the measured ones, and within 25% four times in five, though small ones can be far off."}, "notes": ["The gradients are for atoms at rest. Vzz is the tensor's principal value of largest size. A coupling is the size of eQVzz/h, for the isotope's tabulated quadrupole moment Q (Stone, IAEA, INDC(NDS)-0833, 2021). A site's number counts its element's sites in the structure's order.", "Spin–orbit coupling is left out, which can move the gradients at and beside Te. In our tests it moved some heavy elements' by next to nothing, and Bi's in Bi₂Se₃ by over half.", "The remaining notes are on the crystal's structure and ground state.", "Without spin–orbit coupling, a narrow gap in r²SCAN+rVV10 of a compound of Sb, Te, Hg or Tl can be too wide as well as too narrow."], "structure": {"cell": {"a": 14.721, "b": 3.57, "c": 9.661, "beta": 107.32}, "sites": [["Pd", "4i", 0.1213, 0, 0.4937], ["Ge", "4i", 0.412, 0, 0.1873], ["Te", "4i", 0.4032, 0, 0.7055], ["S", "4i", 0.131, 0, 0.9622], ["S", "4i", 0.3252, 0, 0.3391]], "relaxed_in": "r²SCAN+rVV10", "starting_structure": "a calculated one from the Open Quantum Materials Database"}, "values": {"sites": {"Pd": {"Vzz_1e21_V_per_m2": null}, "Ge": {"Vzz_1e21_V_per_m2": -3.92, "asymmetry": 0.04, "isotope": "73Ge", "quadrupole_coupling_size_MHz": 18.6, "highest_NQR_line_MHz": 3.1}, "Te": {"Vzz_1e21_V_per_m2": 30.8, "asymmetry": 0.54}, "S1": {"Vzz_1e21_V_per_m2": -18.8, "asymmetry": 0.53, "Vzz_axis": "at 89° to its shortest bond (to Ge)", "isotope": "33S", "quadrupole_coupling_size_MHz": 31.6, "highest_NQR_line_MHz": 16.5}, "S2": {"Vzz_1e21_V_per_m2": 11.5, "asymmetry": 0.1, "Vzz_axis": "towards a neighbouring Ge", "isotope": "33S", "quadrupole_coupling_size_MHz": 19.2, "highest_NQR_line_MHz": 9.63}}}, "ground_state": {"method": "r²SCAN+rVV10", "program": "dft", "energy_above_hull_meV_per_atom": 79, "magnetic_order": "none"}, "notes_on_the_results": {"notes": ["In 10²¹ V/m², Vzz comes out as +2.01 (asymmetry 0.45) at Pd. That isn't given as a value, since it's what is left of large parts that cancel, on which our codes have disagreed.", "By Löwdin's projections, S1's p orbital along the axis of Vzz holds 1.83 electrons, and the two across it 1.34 each on average; S2's p orbital along the axis of Vzz holds 1.30 electrons, and the two across it 1.62 each on average. These counts move charge from anions to cations, so they compare only between sites with like neighbours, and to about 0.03 electron. In our tests such counts followed large changes of a gradient, but not always those of about 10%."]}, "run_times": {"this_property": ["r²SCAN+rVV10 single point with electric field gradients (10 atoms, 180 k-points): 9 s on 16 vCPUs (AMD EPYC).", "r²SCAN+rVV10 single point (10 atoms, 180 k-points): 11 s on 16 vCPUs (AMD EPYC).", "Together these used 5.3 vCPU-minutes."]}}